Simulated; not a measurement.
{"guest": "O", "face": "Al₃Sc(111)", "about": "O in place of Sc, from the face inwards. That bears on whether it gathers at the face of a growing film of Al3Sc, or is buried in it. The face was cut from the crystal with a = 4.09 Å, with Al and Sc outermost.", "method": "Plane-wave PAW DFT in VASP 6.6.1, with its usual datasets at 450 eV. rev-vdW-DF2 made the structures, from the proposals of the learned potential PET-MAD. RPBE, BEEF-vdW and r²SCAN+rVV10 are single points on those, with all lengths scaled to each one's own lattice. The face is an ideal one, in a small cell with no other defect, and energies are electronic unless they say otherwise. The slab is Al54Sc18, 12.0 Å thick with its lowest 24 atoms held, in a cell of 0.87 nm² by 25.3 Å. Its k-mesh is 2×2 shifted for structures and 4×4 shifted for energies, which are extrapolated from a Gaussian smearing of 0.2 eV, and have a dipole correction. The slab's runs have no spin, and each state was tested for a magnet from one start in rev-vdW-DF2. Against rev-vdW-DF2's, lengths are +1.1% in RPBE, +0.1% in BEEF-vdW, -0.3% in r²SCAN+rVV10. The guest is counted from H2O less H2, in the gas, and the atom that it replaces from solid Sc, which needn't be in equilibrium with this compound.", "search": "One Sc atom was replaced in each of 3 of its planes. At each site, PET-MAD relaxed 32 starts up to 1.5 Å off the site, and DFT the lowest one or two that stayed within 2.4 Å of it and left the other atoms on theirs. Any structure in which whole planes of the film had slid was set aside, even if lower, since these values are for the unfaulted film. The guest may be lower between the atoms, on top of the face, or where a neighbour has filled the site, none of which is sought here, and nor is any barrier.", "known_errors": ["Our check against measurements, mostly quoted ones, had only lone atoms in pure metals, with no halogen and only two on a lattice site. It added the interstitials' zero-point energies. For the deepest H's energy against the enthalpy of solution in the bulk, in 14 cases (H), rev-vdW-DF2 was off by a mean 0.11 eV (24% of their mean size), and by 21% in the changes between them, which met our mark. The first figure is 42% in RPBE, 52% in BEEF-vdW and 23% in r²SCAN+rVV10. For the face's state against the deepest, beside the enthalpy of segregation, in 15 cases (C, S, Si and H), rev-vdW-DF2 was off by a mean 0.29 eV (23% of their mean size), and by 56% in the changes between them, which missed our mark. The first figure is 25% in RPBE, 25% in BEEF-vdW and 30% in r²SCAN+rVV10. Those on a lattice site were off by 0.70 eV (50%) and 0.75 eV (79%), against measurements that we had marked beforehand as weak.", "In random samples, the differences between a case's states and tops moved by a mean 0.01 eV (1% of their mean size) and at most 0.10 eV, in 174 cases, with two more k-points each way in rev-vdW-DF2. Lone atoms' formation energies then moved by a mean 0.01 eV (1% of their mean size) and at most 0.14 eV, in 171 cases. The Bader charges' grid wasn't tested.", "Our DFT code, a second code with its own datasets, differed on the energies between states and tops by a mean 0.02 eV (1% of their mean size) and at most 0.14 eV, in 122 cases, and in r²SCAN+rVV10 by a mean 0.02 eV (1% of their mean size) and at most 0.15 eV, in 122 cases. It didn't repeat the formation energies.", "On lattice sites, a larger slab moved those differences in rev-vdW-DF2 by a mean 0.11 eV (13% of their mean size) and at most 0.53 eV, in 18 cases, and the formation energies by a mean 0.09 eV (5% of their mean size) and at most 0.59 eV, in 20 cases.", "Between the atoms, a larger slab moved those differences in rev-vdW-DF2 by a mean 0.08 eV (4% of their mean size) and at most 0.37 eV, in 9 cases, and the formation energies by a mean 0.05 eV (4% of their mean size) and at most 0.20 eV, in 9 cases.", "With three times the starts, on the same potential, 1 of 119 states and 1 of 15 tops were new or over 0.05 eV lower."], "sites": [{"site_under_the_outermost_atoms_Å": 0.2, "the_guest_lies": "beside or over the vacancy, rather than in it", "formation_energy_eV": {"rev-vdW-DF2": 0.44, "RPBE": 0.91, "BEEF-vdW": 0.6, "r²SCAN+rVV10": 0.59, "range": "0.47 eV, 74% of their mean size", "signs": "agree"}, "energy_over_that_at_4.9_Å_eV": {"rev-vdW-DF2": -1.24, "RPBE": -1.14, "BEEF-vdW": -1.32, "r²SCAN+rVV10": -1.34, "range": "0.20 eV, 16% of their mean size", "signs": "agree"}, "in_rev-vdW-DF2": {"move_off_the_site_Å": 1.87, "height_over_the_clean_face's_outermost_atoms_Å": -0.27, "nearest_neighbours_Å": {"Al": [1.81, 1.81, 1.93]}, "bader_charge_e": -1.76, "largest_move_of_a_film_atom_Å": 0.37, "it_and_its_neighbours_Å": "O 0.00 0.00 -0.27; Al 0.85 -1.59 -0.08; Al 0.85 1.59 -0.09; Al -0.29 0.00 -2.17"}}, {"site_under_the_outermost_atoms_Å": 2.6, "the_guest_lies": "beside or over the vacancy, rather than in it", "formation_energy_eV": {"rev-vdW-DF2": 1.13, "RPBE": 1.62, "BEEF-vdW": 1.41, "r²SCAN+rVV10": 1.38, "range": "0.49 eV, 35% of their mean size", "signs": "agree"}, "energy_over_that_at_4.9_Å_eV": {"rev-vdW-DF2": -0.55, "RPBE": -0.44, "BEEF-vdW": -0.51, "r²SCAN+rVV10": -0.55, "range": "0.11 eV, 21% of their mean size", "signs": "agree"}, "in_rev-vdW-DF2": {"move_off_the_site_Å": 2.02, "height_over_the_clean_face's_outermost_atoms_Å": -1.7, "nearest_neighbours_Å": {"Al": [1.85, 1.89, 2.07], "Sc": [2.16]}, "bader_charge_e": -1.75, "largest_move_of_a_film_atom_Å": 0.4, "it_and_its_neighbours_Å": "O 0.00 0.00 -1.70; Al -1.58 0.09 -2.66; Al 1.12 -1.28 -2.53; Al -0.46 1.38 -0.23; Sc -0.63 -1.48 -0.25"}}, {"site_under_the_outermost_atoms_Å": 4.9, "the_guest_lies": "beside or over the vacancy, rather than in it", "formation_energy_eV": {"rev-vdW-DF2": 1.68, "RPBE": 2.06, "BEEF-vdW": 1.92, "r²SCAN+rVV10": 1.93, "range": "0.38 eV, 20% of their mean size", "signs": "agree"}, "in_rev-vdW-DF2": {"move_off_the_site_Å": 1.85, "height_over_the_clean_face's_outermost_atoms_Å": -6.77, "nearest_neighbours_Å": {"Al": [1.81, 1.81, 1.81]}, "bader_charge_e": -1.77, "largest_move_of_a_film_atom_Å": 0.12, "it_and_its_neighbours_Å": "O 0.00 0.00 -6.77; Al -0.88 1.51 -7.23; Al 1.75 -0.01 -7.23; Al -0.88 -1.52 -7.22"}}], "doubts": ["Some of these results are doubtful; see the notes after them."], "notes_on_the_results": {"doubts": ["The state at 0.2 Å isn't the lowest that was found. A structure with one of the film's atoms moved by over 1.5 Å lies 0.11 eV lower, in rev-vdW-DF2 on the structures' mesh, and such structures weren't sought for themselves.", "The state at 2.6 Å isn't the lowest that was found. A structure with the guest over 2.4 Å from the site lies 0.12 eV lower, in rev-vdW-DF2 on the structures' mesh, and such structures weren't sought for themselves."]}, "run_times": ["rev-vdW-DF2 single points on a crystal at several volumes in VASP, 2 runs (2 to 4 atoms): 396 to 442 s each on 16 vCPUs (AMD EPYC).", "RPBE single points on a crystal at several volumes in VASP, 2 runs (2 to 4 atoms): 30 to 56 s each on 16 vCPUs (AMD EPYC).", "BEEF-vdW single points on a crystal at several volumes in VASP, 2 runs (2 to 4 atoms): 408 to 589 s each on 16 vCPUs (AMD EPYC).", "r²SCAN+rVV10 single points on a crystal at several volumes in VASP, 2 runs (2 to 4 atoms): 170 to 231 s each on 16 vCPUs (AMD EPYC).", "a search with the learned potential PET-MAD, 4 runs (72 atoms): 64 to 93 s each on 16 vCPUs (AMD EPYC).", "rev-vdW-DF2 relaxation of a slab in VASP, with the learned potential PET-MAD choosing the steps, 10 runs (72 atoms): 305 to 2,132 s each on 16 vCPUs (AMD EPYC, Intel Xeon).", "rev-vdW-DF2 single point on a slab in VASP, with Bader's charges by critic2, 5 runs (72 atoms): 544 to 846 s each on 16 vCPUs (AMD EPYC).", "RPBE, BEEF-vdW and r²SCAN+rVV10 single points on a slab in VASP, 4 runs (72 atoms): 2,255 to 3,957 s each on 16 vCPUs (AMD EPYC, Intel Xeon).", "rev-vdW-DF2 test for spin in VASP, 4 runs (72 atoms): 595 to 877 s each on 16 vCPUs (AMD EPYC, Intel Xeon).", "rev-vdW-DF2 relaxation of a molecule, and its single points in four functionals, in VASP, 2 runs (2 to 3 atoms): 132 to 209 s each on 16 vCPUs (AMD EPYC)."]}